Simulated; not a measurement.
{"pair": "Pd–Pt", "atomic_numbers": [46, 78], "series": ["Short-range repulsion between Pd and another atom", "Short-range repulsion between Pt and another atom"], "about": "The energy of two neutral atoms as they're pushed together, over that of the separate atoms in the same method. It sets how an ion scatters and slows in plasma etching, sputtering and implantation. Each value is that of the lowest electronic state found with the nuclei at rest. A real collision can be too fast to stay in that state, and can eject electrons, and in a solid the neighbours change the last few eV.", "method": "All-electron calculations in PySCF, spin-unrestricted, with scalar relativity (spin-free X2C), Gaussian nuclei, density fitting and no spin–orbit coupling. The basis is Dyall's uncontracted all-electron triple-zeta one, to which we added even-tempered diffuse functions, and d and f functions in its gaps. It has no counterpoise correction. Of the functionals, r²SCAN is the main one, and only ωB97M-V has a term for dispersion.", "search": "At each distance r²SCAN searched the spins and the numbers of filled σ, π, δ and φ orbitals, in the like double-zeta basis, with real orbitals and the symmetry C2v. It moved one electron at a time, tried the neighbouring distances' configurations and orbitals, and tried opposite spins on the two atoms. The other methods ranked up to twelve of its configurations within 2 eV of its lowest, in that basis. Its own lowest few and each of theirs were then run in the triple-zeta basis, where each method gives its lowest. They all start from r²SCAN's orbitals, so they can miss a state that it puts higher or lacks, as where Hartree–Fock would part the two spins further, or slide into another of the same symmetry. No solution's stability was tested, so one may be a saddle point, and too high. For each free atom, up to eight within 2 eV were run in every method. A d-block atom was also run from every high-spin filling of its s and d orbitals, and of their hybrids. Under about 100 eV, Hartree–Fock then made a like search of its own for the pair, and gives the lower of its two results. MP2 and CCSD(T) weren't run on that search's states.", "correlated_methods": "CCSD(T) is unrestricted MP2 in the triple-zeta basis, plus the difference between CCSD(T) and MP2 in the double-zeta one, without its highest empty orbitals. For the pair it's the lowest over the configurations that are lowest in r²SCAN, ωB97M-V or MP2. A run with an amplitude over 0.6 has broken down, and isn't counted, for the pair or for an atom. CCSD(T) also needs the same Hartree–Fock determinant in both bases. So under 100 eV it isn't given where a jump in the difference between their MP2 correlation energies suggests otherwise, as at about 0.2% of points. MP2 and CCSD(T) correlate the outer 20 of the 124 electrons, and are given only at distances where a gap still lies between those and the rest. In MP2 tests of four heavy pairs that freeze shallow shells, that raised the repulsion by up to 4% at 20 to 110 eV, and by up to 16% at a few eV.", "formulas": "ZBL, Kr–C and Molière aren't calculations of this pair. They're the general screened Coulomb formulas that simulators of sputtering and implantation use, with the last two on Firsov's screening length, as in SDTrimSP's manual (Mutzke et al., report IPP 2019-02).", "numerical_checks": "A sample of 89 pairs was searched again, about twice as widely. Atoms with open d shells are the hardest to search, and there is one such atom in 39 of those pairs, and two in 14. Of the sample's 1845 distances, the second search was over 0.05 eV lower at 5 (at worst by 0.08 eV, for Mg–La at 2.2 Å, or 4% of its energy of 2.11 eV), and the first at 4 (at worst by 0.12 eV, for Br–Zr at 2 Å, or 7.1% of its energy of -1.67 eV). At 24 test geometries of 12 pairs, a much finer grid, exact integrals on the same density, and dropping fewer nearly dependent functions each moved r²SCAN's repulsion by at most 0.004 eV, and at most 0.7%.", "lab_check": "This sort of pair hasn't been checked against measurements, which we have only for pairs of noble gases. Pairs of noble gases missed our check against 26 curves of 14 pairs, which were fitted to the scattering of fast beams between 1954 and 1974, and mostly come from one review (Leonas, Sov. Phys. Usp. 15, 266 (1973)). At the middles of those curves, from 0.4 to 78 eV, r²SCAN's closest approach is off by a mean 5.4% (the mark was 5%, the signed mean is +3.7% and the worst 13%), CCSD(T)'s by 5.4% and the ZBL formula's by 9.7%. In its changes between pairs, of a mean 0.61 Å, r²SCAN is off by 21% (the mark was a third), with the right sign in 219 of the 222 over 0.1 Å.", "doubts": ["All the methods lack spin–orbit coupling, which is strong in Pt. In rough tests of six pairs with W, Pt, Pb or Bi (smeared r²SCAN without spin, in the double-zeta basis), it raised the repulsion by 8 to 48% at 2 to 5 eV, and moved it by up to 5% near 35 eV, and by at most 0.6% over 200 eV. So the last few eV are probably too low, and the free atom's spin needn't be the real one's."], "free_atoms_in_r²SCAN": {"Pd": {"spin": 0, "highest_filled_level_eV": -4.03, "spin_in_other_methods": {"Hartree–Fock": 2}}, "Pt": {"spin": 2, "highest_filled_level_eV": -5.54}}, "energies_eV": [{"distance_Å": 0.4, "r²SCAN": 8020.7, "LDA": 8000.0, "PBE0": 8015.9, "ωB97M-V": 8021.0, "Hartree–Fock": 8030.2, "MP2": 8028.6, "CCSD(T)": 8028.8, "ZBL": 8744.9, "Kr–C": 7650.3, "Molière": 9244.4}, {"distance_Å": 0.45, "r²SCAN": 5562.2, "LDA": 5546.5, "PBE0": 5559.0, "ωB97M-V": 5562.9, "Hartree–Fock": 5567.7, "ZBL": 6165.0, "Kr–C": 5327.0, "Molière": 6688.8}, {"distance_Å": 0.5, "r²SCAN": 3965.5, "LDA": 3952.2, "PBE0": 3962.8, "ωB97M-V": 3966.1, "Hartree–Fock": 3969.5, "ZBL": 4446.2, "Kr–C": 3793.5, "Molière": 4913.0}, {"distance_Å": 0.6, "r²SCAN": 2168.1, "LDA": 2158.5, "PBE0": 2166.7, "ωB97M-V": 2169.3, "Hartree–Fock": 2172.7, "ZBL": 2437.7, "Kr–C": 2028.7, "Molière": 2736.9}, {"distance_Å": 0.7, "r²SCAN": 1244.2, "LDA": 1236.6, "PBE0": 1243.4, "ωB97M-V": 1245.5, "Hartree–Fock": 1248.8, "ZBL": 1409.1, "Kr–C": 1144.1, "Molière": 1571.2}, {"distance_Å": 0.8, "r²SCAN": 724.4, "LDA": 719.0, "PBE0": 724.0, "ωB97M-V": 725.6, "Hartree–Fock": 727.6, "ZBL": 847.4, "Kr–C": 669.9, "Molière": 921.3}, {"distance_Å": 0.9, "r²SCAN": 431.3, "LDA": 427.5, "PBE0": 431.2, "ωB97M-V": 432.4, "Hartree–Fock": 433.4, "ZBL": 525.9, "Kr–C": 403.1, "Molière": 548.9}, {"distance_Å": 1.0, "r²SCAN": 263.5, "LDA": 260.6, "PBE0": 263.7, "ωB97M-V": 264.6, "Hartree–Fock": 265.5, "MP2": 265.3, "CCSD(T)": 265.3, "ZBL": 335.2, "Kr–C": 247.3, "Molière": 331.1}, {"distance_Å": 1.1, "r²SCAN": 164.9, "LDA": 162.3, "PBE0": 165.2, "ωB97M-V": 166.0, "Hartree–Fock": 167.2, "MP2": 166.1, "CCSD(T)": 166.4, "ZBL": 218.7, "Kr–C": 154.0, "Molière": 201.8}, {"distance_Å": 1.2, "r²SCAN": 104.4, "LDA": 102.4, "PBE0": 105.0, "ωB97M-V": 105.9, "Hartree–Fock": 107.1, "MP2": 105.4, "CCSD(T)": 106.0, "ZBL": 145.8, "Kr–C": 96.97, "Molière": 124.0}, {"distance_Å": 1.3, "r²SCAN": 65.8, "LDA": 63.8, "PBE0": 66.54, "ωB97M-V": 67.5, "Hartree–Fock": 69.05, "MP2": 66.55, "CCSD(T)": 67.35, "ZBL": 99.02, "Kr–C": 61.6, "Molière": 76.71}, {"distance_Å": 1.4, "r²SCAN": 40.96, "LDA": 39.08, "PBE0": 41.84, "ωB97M-V": 42.81, "Hartree–Fock": 45.06, "MP2": 41.52, "CCSD(T)": 42.38, "ZBL": 68.43, "Kr–C": 39.41, "Molière": 47.75}, {"distance_Å": 1.5, "r²SCAN": 24.78, "LDA": 23.14, "PBE0": 25.73, "ωB97M-V": 26.67, "Hartree–Fock": 29.28, "MP2": 25.31, "CCSD(T)": 26.15, "ZBL": 48.04, "Kr–C": 25.36, "Molière": 29.87}, {"distance_Å": 1.6, "r²SCAN": 14.39, "LDA": 12.89, "PBE0": 15.36, "ωB97M-V": 16.26, "Hartree–Fock": 18.73, "MP2": 14.65, "CCSD(T)": 15.64, "ZBL": 34.2, "Kr–C": 16.4, "Molière": 18.77}, {"distance_Å": 1.8, "r²SCAN": 3.377, "LDA": 2.107, "PBE0": 4.248, "ωB97M-V": 5.012, "Hartree–Fock": 7.463, "MP2": 3.58, "CCSD(T)": 4.391, "ZBL": 17.96, "Kr–C": 6.94, "Molière": 7.497}, {"distance_Å": 2.0, "r²SCAN": -0.977, "LDA": -2.035, "PBE0": -0.138, "ωB97M-V": 0.546, "Hartree–Fock": 2.658, "MP2": -0.489, "CCSD(T)": -0.057, "ZBL": 9.806, "Kr–C": 2.975, "Molière": 3.032}, {"distance_Å": 2.2, "r²SCAN": -2.395, "LDA": -3.252, "PBE0": -1.525, "ωB97M-V": -0.915, "Hartree–Fock": 0.434, "MP2": -1.448, "CCSD(T)": -1.48, "ZBL": 5.51, "Kr–C": 1.289, "Molière": 1.238}], "closest_approach": {"about": "The turning point of a head-on collision with that energy in the centre-of-mass frame, by interpolating each method's energies.", "values": [{"energy_eV": 1, "distance_Å": {"r²SCAN": 1.884, "LDA": 1.837, "PBE0": 1.923, "ωB97M-V": 1.966, "Hartree–Fock": 2.12, "MP2": 1.895, "CCSD(T)": 1.928, "ZBL": 2.833, "Kr–C": 2.261, "Molière": 2.248}, "formulas'_errors_in_%_of_r²SCAN's_distance": {"ZBL": 50.4, "Kr–C": 20.0, "Molière": 19.3}, "of_the_methods_but_Hartree–Fock": {"spread_in_%_of_r²SCAN's_distance": 6.8, "against_ZBL": "all stop the atoms closer together"}}, {"energy_eV": 3, "distance_Å": {"r²SCAN": 1.812, "LDA": 1.773, "PBE0": 1.84, "ωB97M-V": 1.866, "Hartree–Fock": 1.981, "MP2": 1.818, "CCSD(T)": 1.844, "ZBL": 2.419, "Kr–C": 1.998, "Molière": 2.002}, "formulas'_errors_in_%_of_r²SCAN's_distance": {"ZBL": 33.5, "Kr–C": 10.3, "Molière": 10.5}, "of_the_methods_but_Hartree–Fock": {"spread_in_%_of_r²SCAN's_distance": 5.1, "against_ZBL": "all stop the atoms closer together"}}, {"energy_eV": 10, "distance_Å": {"r²SCAN": 1.66, "LDA": 1.638, "PBE0": 1.675, "ωB97M-V": 1.689, "Hartree–Fock": 1.738, "MP2": 1.662, "CCSD(T)": 1.678, "ZBL": 1.993, "Kr–C": 1.715, "Molière": 1.737}, "formulas'_errors_in_%_of_r²SCAN's_distance": {"ZBL": 20.1, "Kr–C": 3.3, "Molière": 4.7}, "of_the_methods_but_Hartree–Fock": {"spread_in_%_of_r²SCAN's_distance": 3.1, "against_ZBL": "all stop the atoms closer together"}}, {"energy_eV": 30, "distance_Å": {"r²SCAN": 1.463, "LDA": 1.451, "PBE0": 1.469, "ωB97M-V": 1.475, "Hartree–Fock": 1.494, "MP2": 1.466, "CCSD(T)": 1.472, "ZBL": 1.64, "Kr–C": 1.462, "Molière": 1.499}, "formulas'_errors_in_%_of_r²SCAN's_distance": {"ZBL": 12.1, "Kr–C": -0.1, "Molière": 2.5}, "of_the_methods_but_Hartree–Fock": {"spread_in_%_of_r²SCAN's_distance": 1.6, "against_ZBL": "all stop the atoms closer together"}}, {"energy_eV": 100, "distance_Å": {"r²SCAN": 1.209, "LDA": 1.205, "PBE0": 1.211, "ωB97M-V": 1.213, "Hartree–Fock": 1.215, "MP2": 1.212, "CCSD(T)": 1.213, "ZBL": 1.297, "Kr–C": 1.193, "Molière": 1.245}, "formulas'_errors_in_%_of_r²SCAN's_distance": {"ZBL": 7.3, "Kr–C": -1.3, "Molière": 2.9}, "of_the_methods_but_Hartree–Fock": {"spread_in_%_of_r²SCAN's_distance": 0.7, "against_ZBL": "all stop the atoms closer together"}}, {"energy_eV": 300, "distance_Å": {"r²SCAN": 0.973, "LDA": 0.971, "PBE0": 0.973, "ωB97M-V": 0.974, "Hartree–Fock": 0.974, "ZBL": 1.026, "Kr–C": 0.96, "Molière": 1.02}, "formulas'_errors_in_%_of_r²SCAN's_distance": {"ZBL": 5.4, "Kr–C": -1.4, "Molière": 4.8}, "of_the_methods_but_Hartree–Fock": {"spread_in_%_of_r²SCAN's_distance": 0.3, "against_ZBL": "all stop the atoms closer together"}}, {"energy_eV": 1000, "distance_Å": {"r²SCAN": 0.74, "LDA": 0.739, "PBE0": 0.74, "ωB97M-V": 0.74, "Hartree–Fock": 0.741, "ZBL": 0.767, "Kr–C": 0.725, "Molière": 0.784}, "formulas'_errors_in_%_of_r²SCAN's_distance": {"ZBL": 3.6, "Kr–C": -2.1, "Molière": 6.0}, "of_the_methods_but_Hartree–Fock": {"spread_in_%_of_r²SCAN's_distance": 0.2, "against_ZBL": "all stop the atoms closer together"}}, {"energy_eV": 3000, "distance_Å": {"r²SCAN": 0.545, "LDA": 0.544, "PBE0": 0.545, "ωB97M-V": 0.545, "Hartree–Fock": 0.545, "ZBL": 0.564, "Kr–C": 0.536, "Molière": 0.584}, "formulas'_errors_in_%_of_r²SCAN's_distance": {"ZBL": 3.6, "Kr–C": -1.5, "Molière": 7.2}, "of_the_methods_but_Hartree–Fock": {"spread_in_%_of_r²SCAN's_distance": 0.1, "against_ZBL": "all stop the atoms closer together"}}]}, "momentum_transfer_cross_section": {"about": "The classical scattering integral of 1 − cos θ over the impact area, at that energy in the centre-of-mass frame, by our own quadrature. A calculated curve counts only where it's positive, so the pair's attraction is left out. The nuclear stopping is the energy that the moving atom loses to one at rest, integrated over the impact area, and so is that area times half its loss in a head-on collision. It's for the elements' mean masses, and leaves out electronic stopping.", "values": [{"energy_eV": 100, "area_Å²": {"r²SCAN": 5.22, "LDA": 5.18, "PBE0": 5.24, "ωB97M-V": 5.26, "Hartree–Fock": 5.29, "MP2": 5.24, "CCSD(T)": 5.26, "ZBL": 6.07, "Kr–C": 5.05, "Molière": 5.43}, "formulas'_errors_in_%_of_r²SCAN's_area": {"ZBL": 16.2, "Kr–C": -3.3, "Molière": 3.9}, "nuclear_stopping": {"Pd on Pt": {"energy_in_the_laboratory_eV": 155, "eV_Å²": {"r²SCAN": 369.0, "ZBL": 428.0}}, "Pt on Pd": {"energy_in_the_laboratory_eV": 283, "eV_Å²": {"r²SCAN": 676.0, "ZBL": 785.0}}}}, {"energy_eV": 300, "area_Å²": {"r²SCAN": 3.46, "LDA": 3.45, "PBE0": 3.46, "ωB97M-V": 3.47, "Hartree–Fock": 3.46, "ZBL": 3.86, "Kr–C": 3.35, "Molière": 3.73}, "formulas'_errors_in_%_of_r²SCAN's_area": {"ZBL": 11.3, "Kr–C": -3.3, "Molière": 7.6}, "nuclear_stopping": {"Pd on Pt": {"energy_in_the_laboratory_eV": 464, "eV_Å²": {"r²SCAN": 734.0, "ZBL": 817.0}}, "Pt on Pd": {"energy_in_the_laboratory_eV": 850, "eV_Å²": {"r²SCAN": 1350.0, "ZBL": 1500.0}}}}, {"energy_eV": 1000, "area_Å²": {"r²SCAN": 2.05, "LDA": 2.04, "PBE0": 2.05, "ωB97M-V": 2.05, "Hartree–Fock": 2.05, "ZBL": 2.22, "Kr–C": 1.97, "Molière": 2.29}, "formulas'_errors_in_%_of_r²SCAN's_area": {"ZBL": 8.1, "Kr–C": -3.7, "Molière": 11.5}, "nuclear_stopping": {"Pd on Pt": {"energy_in_the_laboratory_eV": 1546, "eV_Å²": {"r²SCAN": 1450.0, "ZBL": 1560.0}}, "Pt on Pd": {"energy_in_the_laboratory_eV": 2833, "eV_Å²": {"r²SCAN": 2650.0, "ZBL": 2870.0}}}}, {"energy_eV": 3000, "area_Å²": {"r²SCAN": 1.17, "LDA": 1.16, "PBE0": 1.17, "ωB97M-V": 1.17, "Hartree–Fock": 1.17, "ZBL": 1.24, "Kr–C": 1.12, "Molière": 1.33}, "formulas'_errors_in_%_of_r²SCAN's_area": {"ZBL": 6.7, "Kr–C": -3.9, "Molière": 13.9}, "nuclear_stopping": {"Pd on Pt": {"energy_in_the_laboratory_eV": 4637, "eV_Å²": {"r²SCAN": 2470.0, "ZBL": 2630.0}}, "Pt on Pd": {"energy_in_the_laboratory_eV": 8499, "eV_Å²": {"r²SCAN": 4530.0, "ZBL": 4830.0}}}}]}, "electronic_states": {"about": "In r²SCAN. The screening is the energy as a share of the bare nuclei's repulsion. The spin is the excess of electrons with one spin over those with the other, or 2S. Where S² is well over S(S + 1), the determinant mixes several spin states, and its spin needn't be the true ground state's. Other methods' spins are given where their lowest configuration's differs. A dipole is positive if the second atom's end is. The next configuration's energy is over the lowest's, and is given only where one that was run lies within 1 eV. It has to differ in its numbers of σ, π, δ or φ electrons, or of doubly filled orbitals.", "values": [{"distance_Å": 0.4, "screening": 0.0621, "electrons": "43 σ, 50 π, 24 δ, 7 φ", "spin": 4, "S²": 6.01, "highest_filled_level_eV": -4.58, "dipole_D": 0.01, "starts_tried": 26}, {"distance_Å": 0.45, "screening": 0.0484, "electrons": "44 σ, 50 π, 24 δ, 6 φ", "spin": 0, "S²": 1.91, "highest_filled_level_eV": -4.38, "dipole_D": -0.08, "spin_in_other_methods": {"LDA": 2, "PBE0": 2, "ωB97M-V": 2, "Hartree–Fock": 2}, "next_configuration_eV": 0.03, "starts_tried": 21}, {"distance_Å": 0.5, "screening": 0.0384, "electrons": "44 σ, 52 π, 24 δ, 4 φ", "spin": 0, "S²": 0.5, "highest_filled_level_eV": -5.09, "dipole_D": -0.84, "next_configuration_eV": 0.43, "starts_tried": 14}, {"distance_Å": 0.6, "screening": 0.0252, "electrons": "44 σ, 52 π, 24 δ, 4 φ", "spin": 0, "S²": 0.77, "highest_filled_level_eV": -5.9, "dipole_D": -0.05, "next_configuration_eV": 0.69, "starts_tried": 12}, {"distance_Å": 0.7, "screening": 0.0169, "electrons": "44 σ, 52 π, 24 δ, 4 φ", "spin": 0, "S²": 0.31, "highest_filled_level_eV": -5.56, "dipole_D": -0.66, "spin_in_other_methods": {"Hartree–Fock": 2}, "next_configuration_eV": 0.15, "starts_tried": 11}, {"distance_Å": 0.8, "screening": 0.0112, "electrons": "45 σ, 51 π, 24 δ, 4 φ", "spin": 2, "S²": 2.01, "highest_filled_level_eV": -5.33, "dipole_D": -0.55, "next_configuration_eV": 0.39, "starts_tried": 12}, {"distance_Å": 0.9, "screening": 0.00751, "electrons": "46 σ, 50 π, 24 δ, 4 φ", "spin": 2, "S²": 2.02, "highest_filled_level_eV": -5.16, "dipole_D": 0.89, "next_configuration_eV": 0.04, "starts_tried": 15}, {"distance_Å": 1.0, "screening": 0.0051, "electrons": "46 σ, 50 π, 24 δ, 4 φ", "spin": 2, "S²": 2.02, "highest_filled_level_eV": -5.23, "dipole_D": 1.37, "next_configuration_eV": 0.43, "starts_tried": 15}, {"distance_Å": 1.1, "screening": 0.00351, "electrons": "46 σ, 50 π, 24 δ, 4 φ", "spin": 2, "S²": 2.02, "highest_filled_level_eV": -5.29, "dipole_D": 1.84, "next_configuration_eV": 0.46, "starts_tried": 18}, {"distance_Å": 1.2, "screening": 0.00243, "electrons": "45 σ, 51 π, 24 δ, 4 φ", "spin": 4, "S²": 6.01, "highest_filled_level_eV": -4.75, "dipole_D": 0.52, "next_configuration_eV": 0.85, "starts_tried": 17}, {"distance_Å": 1.3, "screening": 0.00166, "electrons": "45 σ, 51 π, 24 δ, 4 φ", "spin": 4, "S²": 6.01, "highest_filled_level_eV": -4.17, "dipole_D": -0.05, "spin_in_other_methods": {"LDA": 2}, "next_configuration_eV": 0.1, "starts_tried": 20}, {"distance_Å": 1.4, "screening": 0.00111, "electrons": "45 σ, 51 π, 24 δ, 4 φ", "spin": 2, "S²": 2.09, "highest_filled_level_eV": -3.6, "dipole_D": 0.24, "spin_in_other_methods": {"Hartree–Fock": 4}, "next_configuration_eV": 0.01, "starts_tried": 19}, {"distance_Å": 1.5, "screening": 0.000719, "electrons": "45 σ, 51 π, 24 δ, 4 φ", "spin": 2, "S²": 2.02, "highest_filled_level_eV": -3.9, "dipole_D": 0.05, "next_configuration_eV": 0.22, "starts_tried": 18}, {"distance_Å": 1.6, "screening": 0.000446, "electrons": "45 σ, 51 π, 24 δ, 4 φ", "spin": 2, "S²": 2.02, "highest_filled_level_eV": -4.14, "dipole_D": -0.32, "spin_in_other_methods": {"Hartree–Fock": 4, "MP2": 0, "CCSD(T)": 0}, "next_configuration_eV": 0.24, "starts_tried": 19}, {"distance_Å": 1.8, "screening": 0.000118, "electrons": "45 σ, 51 π, 24 δ, 4 φ", "spin": 2, "S²": 2.01, "highest_filled_level_eV": -4.42, "dipole_D": -1.23, "spin_in_other_methods": {"MP2": 0}, "next_configuration_eV": 0.13, "starts_tried": 18}, {"distance_Å": 2.0, "screening": -3.78e-05, "electrons": "45 σ, 51 π, 24 δ, 4 φ", "spin": 2, "S²": 2.01, "highest_filled_level_eV": -4.84, "dipole_D": -1.7, "spin_in_other_methods": {"MP2": 0}, "next_configuration_eV": 0.02, "starts_tried": 18}, {"distance_Å": 2.2, "screening": -0.000102, "electrons": "46 σ, 50 π, 24 δ, 4 φ", "spin": 2, "S²": 2.03, "highest_filled_level_eV": -5.25, "dipole_D": -1.83, "spin_in_other_methods": {"MP2": 0}, "next_configuration_eV": 0.02, "starts_tried": 19}]}, "convergence_with_the_basis": [{"distance_Å": 0.5, "r²SCAN_eV": {"double_zeta": 4002.6, "triple_zeta": 3965.5, "quadruple_zeta": 3956.4}, "triple_over_quadruple_in_%": 0.2}, {"distance_Å": 1.0, "r²SCAN_eV": {"double_zeta": 269.1, "triple_zeta": 263.5, "quadruple_zeta": 261.2}, "triple_over_quadruple_in_%": 0.9}, {"distance_Å": 1.5, "r²SCAN_eV": {"double_zeta": 25.52, "triple_zeta": 24.78, "quadruple_zeta": 24.66}, "triple_over_quadruple_in_%": 0.5}, {"distance_Å": 1.8, "r²SCAN_eV": {"double_zeta": 3.552, "triple_zeta": 3.377, "quadruple_zeta": 3.341}, "triple_over_quadruple_in_%": 1.1}], "against_VASP": {"about": "How close VASP's PAW files can come. These are other runs than those above: r²SCAN without spin and with Fermi smearing of 0.3 eV, for the pair and its atoms, so that both codes treat spin and occupations alike. The values are free energies. VASP had its PBE-made files, a cubic box of 11 Å and the stated cutoff. Its error is against PySCF with all electrons, and includes those of its frozen cores, its overlapping spheres, its cutoff and its box, and that of PySCF's basis. The box's reached 3.5% in tests with Cs, at 3 eV. VASP's error is given as a percentage only where the all-electron repulsion is over 3 eV. A null is a run that didn't converge or finish, as VASP's may not where its spheres overlap far.", "values": [{"distance_Å": 1.1, "all_electrons_eV": 165.6, "VASP_eV": {"Pd and Pt at 400 eV": 50.17, "Pd_pv and Pt_pv at 400 eV": 162.3, "Pd_sv_GW and Pt_sv_GW at 900 eV": 194.7}, "error_in_%": {"Pd and Pt at 400 eV": -69.7, "Pd_pv and Pt_pv at 400 eV": -2.0, "Pd_sv_GW and Pt_sv_GW at 900 eV": 17.6}}, {"distance_Å": 1.2, "all_electrons_eV": 105.0, "VASP_eV": {"Pd and Pt at 400 eV": 33.92, "Pd_pv and Pt_pv at 400 eV": 102.9, "Pd_sv_GW and Pt_sv_GW at 900 eV": 120.8}, "error_in_%": {"Pd and Pt at 400 eV": -67.7, "Pd_pv and Pt_pv at 400 eV": -2.0, "Pd_sv_GW and Pt_sv_GW at 900 eV": 15.0}}, {"distance_Å": 1.3, "all_electrons_eV": 66.18, "VASP_eV": {"Pd and Pt at 400 eV": 24.42, "Pd_pv and Pt_pv at 400 eV": 65.55, "Pd_sv_GW and Pt_sv_GW at 900 eV": 73.94}, "error_in_%": {"Pd and Pt at 400 eV": -63.1, "Pd_pv and Pt_pv at 400 eV": -1.0, "Pd_sv_GW and Pt_sv_GW at 900 eV": 11.7}}, {"distance_Å": 1.4, "all_electrons_eV": 41.11, "VASP_eV": {"Pd and Pt at 400 eV": 18.08, "Pd_pv and Pt_pv at 400 eV": 41.59, "Pd_sv_GW and Pt_sv_GW at 900 eV": 44.51}, "error_in_%": {"Pd and Pt at 400 eV": -56.0, "Pd_pv and Pt_pv at 400 eV": 1.2, "Pd_sv_GW and Pt_sv_GW at 900 eV": 8.3}}, {"distance_Å": 1.5, "all_electrons_eV": 24.95, "VASP_eV": {"Pd and Pt at 400 eV": 13.14, "Pd_pv and Pt_pv at 400 eV": 25.89, "Pd_sv_GW and Pt_sv_GW at 900 eV": 26.28}, "error_in_%": {"Pd and Pt at 400 eV": -47.3, "Pd_pv and Pt_pv at 400 eV": 3.8, "Pd_sv_GW and Pt_sv_GW at 900 eV": 5.3}}, {"distance_Å": 1.6, "all_electrons_eV": 14.51, "VASP_eV": {"Pd and Pt at 400 eV": 8.937, "Pd_pv and Pt_pv at 400 eV": 15.38, "Pd_sv_GW and Pt_sv_GW at 900 eV": 15.0}, "error_in_%": {"Pd and Pt at 400 eV": -38.4, "Pd_pv and Pt_pv at 400 eV": 6.0, "Pd_sv_GW and Pt_sv_GW at 900 eV": 3.4}}, {"distance_Å": 1.8, "all_electrons_eV": 3.464, "VASP_eV": {"Pd and Pt at 400 eV": 2.456, "Pd_pv and Pt_pv at 400 eV": 3.773, "Pd_sv_GW and Pt_sv_GW at 900 eV": 3.542}, "error_in_%": {"Pd and Pt at 400 eV": -29.1, "Pd_pv and Pt_pv at 400 eV": 8.9, "Pd_sv_GW and Pt_sv_GW at 900 eV": 2.3}}, {"distance_Å": 2.0, "all_electrons_eV": -0.88, "VASP_eV": {"Pd and Pt at 400 eV": -1.058, "Pd_pv and Pt_pv at 400 eV": -0.819, "Pd_sv_GW and Pt_sv_GW at 900 eV": -0.862}}, {"distance_Å": 2.2, "all_electrons_eV": -2.322, "VASP_eV": {"Pd and Pt at 400 eV": -2.372, "Pd_pv and Pt_pv at 400 eV": -2.319, "Pd_sv_GW and Pt_sv_GW at 900 eV": -2.312}}, {"distance_Å": 2.4, "all_electrons_eV": -2.565, "VASP_eV": {"Pd and Pt at 400 eV": -2.598, "Pd_pv and Pt_pv at 400 eV": -2.57, "Pd_sv_GW and Pt_sv_GW at 900 eV": -2.555}}]}, "run_times": ["a free atom's levels in PySCF, in r²SCAN and then Hartree–Fock, to choose its frozen core, 2 runs (1 atoms): 4 to 10 s each on 16 vCPUs (AMD EPYC).", "all-electron runs of a free atom in PySCF: a search of its configurations in r²SCAN, and then LDA, PBE0, ωB97M-V, Hartree–Fock, MP2 and CCSD(T), 2 runs (1 atoms): 70 to 421 s each on 16 vCPUs (AMD EPYC).", "all-electron runs of the pair at each distance in PySCF: a search of its configurations in r²SCAN, and then LDA, PBE0, ωB97M-V, Hartree–Fock, MP2 and CCSD(T) (2 atoms): 9,994 s on 32 vCPUs (AMD EPYC).", "a search of the pair's configurations, in all-electron Hartree–Fock in PySCF (2 atoms): 5,017 s on 32 vCPUs (AMD EPYC).", "all-electron runs of a free atom in PySCF, from each high-spin filling of its s and d orbitals: r²SCAN, LDA, PBE0, ωB97M-V, Hartree–Fock, MP2 and CCSD(T), 2 runs (1 atoms): 49 to 360 s each on 16 vCPUs (AMD EPYC).", "a wider search of the pair's configurations, in all-electron r²SCAN in PySCF (2 atoms): 1,086 s on 32 vCPUs (AMD EPYC).", "all-electron r²SCAN single points without spin in PySCF, of the pair and its atoms (2 atoms): 395 s on 16 vCPUs (AMD EPYC)."]}